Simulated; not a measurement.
{"material": "Ruddlesden–Popper Sr₂TiO₄, as a (001) film at +0.5% biaxial strain", "wanted": "its permittivity, soft modes and gap, as a capacitor's dielectric", "series": ["Ruddlesden–Popper Sr₂TiO₄, as a (001) film under biaxial strain: the strain changes", "Ruddlesden–Popper Srₙ₊₁TiₙO₃ₙ₊₁, as a (001) film at +0.5% biaxial strain: n changes"], "method": "Plane-wave PAW DFT in VASP 6.6.1 (a patched build, r10), at 0 K and without spin, in a neutral periodic cell, Sr₈Ti₄O₁₆. It has a cutoff of 600 eV, mostly the GW potentials, a correction for Pulay stress, and 8 k-points, moved a quarter of a step off Γ. The learned potential PET-MAD searched for distortions from 33 shaken starts, and PBEsol relaxed its lowest minimum. Each functional relaxed the atoms and the lattice itself, and went on downhill wherever a vibration at Γ was unstable, alone or with a strain, whose stiffness was taken from the learned potential. So only distortions with this cell's period were tried. The film is a bulk cell with no surfaces, which can stretch and shear out of its plane. Its strain is counted from the stress-free cell's lattice in the same functional, made tetragonal at its own volume, and is positive in tension. Force constants are by central differences: along all 81 directions in PBEsol, and along the soft and polar ones (18 in r²SCAN+rVV10 and 18 in the LDA) in the others, with PBEsol's between the rest. Optical permittivities and Born charges are by perturbation theory, which VASP doesn't have for meta-GGAs. So each permittivity that is labelled r²SCAN+rVV10 has that functional's structure and forces, but PBEsol's optical part and Born charges on that structure. For fields of 1 MV/cm, the atoms are relaxed at fixed strain under the field's forces on their zero-field Born charges, with the symmetry that the field leaves. Gaps are on a finer mesh through Γ. A hybrid's is for the r²SCAN+rVV10 structure, as PBEsol's gap there plus the hybrid's change from it on a coarse mesh. The dielectric-dependent hybrid is PBE0 with its share of exact exchange set to 1 over PBEsol's mean optical permittivity there.", "definitions": "Permittivities are relative and at fixed strain, for one domain with classical ions at 0 K, and have no part from moving walls, hopping defects or carriers. a, b and c are the conventional axes of the ideal Ruddlesden–Popper structure, as this cell deforms them. Where it shears them, values along a, b and c are along the three perpendicular directions that lie nearest to them. A mean is a third of the trace. A numerical range is for every force constant being 0.1 eV/Å² stiffer or softer, and a permittivity is given as over a value where a direction that carries a dipole is too flat to resolve. The permittivity between two fields is the change in electric displacement over the change in field, each applied to the relaxed cell. An axis's soft mode is the lowest transverse vibration that gives at least a tenth of the ions' permittivity along it, or else the one that gives most. Where several give about a tenth, a slight change in the forces can change which that is. Even with no strain, a film's plane can split equal vibrations, and so their share. A negative frequency is an imaginary one. A polar distortion is one that allows a polarisation which the ions on their ideal sites wouldn't, and may be only a dopant's off-centring. Shifts are from the nearest ideal sites, less the anions' mean shift. Their polarisation has no part from the electrons, and includes that of the atoms that move around a dopant or vacancy, which isn't ferroelectricity. Space groups hold within 0.012 Å, and coordinations are Hoppe's effective ones. A cell's framework is the bonds of the cations on Ti's sites, up to 1.3 times each one's mean length. The cell counts as its phase while it keeps most of the ideal framework's bonds, gains few others, and keeps roughly its shape, so it may be tilted, distorted, or rebuilt around a dopant.", "known_errors": ["Against measurements, where the first method is judged by marks that were set beforehand. In these checks alone, a cell with any polar distortion counts as having a 1/ε of 0, since none of the measured crystals is ferroelectric.", "1/ε of titanates and KTaO₃ at room temperature, in r²SCAN+rVV10, PBEsol and the LDA: 5 values are off by a mean 46%, 61% and 32%, or with signs −43%, −61% and −12% (mark 20%). That misses. Scored again afterwards, with each polar cell's own permittivity: 5 values are off by a mean 36%, 42% and 32%, or with signs −33%, −41% and −12%.", "1/ε of rutile, titanates and BaZrO₃ under 50 K, in r²SCAN+rVV10, PBEsol and the LDA: 6 values are off by a mean 32%, 49% and 31%, or with signs −27%, −49% and −2.7% (mark 20%). That misses.", "1/ε between undoped oxides or their axes, in r²SCAN+rVV10, PBEsol and the LDA: 20 changes are off by 23%, 24% and 26% of their mean size (mark 50%); the sign is right in 20, 20 and 20 of 20 (mark 80%). That passes. Scored again afterwards, with each polar cell's own permittivity: 20 changes are off by 24%, 26% and 26% of their mean size; the sign is right in 20, 19 and 20 of 20.", "Whether a crystal, alloy or strained film is ferroelectric when cold, in r²SCAN+rVV10, PBEsol and the LDA: it's right in 17, 15 and 17 of 19 (mark 80%). That passes.", "Anatase's soft mode under strain, with no measurement on strained rutile, in r²SCAN+rVV10, PBEsol and the LDA: 3 changes are off by 113%, 121% and 62% of their mean size (mark 50%); the sign is right in 3, 3 and 3 of 3 (mark 100%). That misses.", "SrTiO₃'s permittivity between ±1 MV/cm at room temperature, from a fit that is probably extrapolated, and which of two directions in rutile a field lowers more, in r²SCAN+rVV10, PBEsol and the LDA: 1 value is off by 39%, 54% and 17%, or with signs 39%, 54% and 17% (mark 30%); the sign is right in 1, 1 and 1 of 1 (mark 100%). That misses.", "Undoped oxides' soft modes at room temperature, in r²SCAN+rVV10, PBEsol and the LDA: 11 values are off by a mean 17%, 27% and 15%, or with signs −14%, −27% and −9% (mark 15%). That misses.", "Lattice constants from rutile to RuO₂, IrO₂ and SnO₂, in r²SCAN+rVV10, PBEsol and the LDA: 6 changes are off by 10%, 17% and 16% of their mean size (mark 20%); the sign is right in 6, 6 and 6 of 6 (mark 100%). That passes.", "Undoped oxides' lattice constants at room temperature, in r²SCAN+rVV10, PBEsol and the LDA: 12 values are off by a mean 0.2%, 0.3% and 1.2%, or with signs −0.2%, −0.3% and −1.2% (mark 0.5%). That passes.", "Undoped oxides' optical permittivity, which for the first method is PBEsol's on its structure, in r²SCAN+rVV10, PBEsol and the LDA: 7 values are off by a mean 15%, 16% and 15%, or with signs 15%, 16% and 15% (mark 10%). That misses.", "Undoped oxides' gaps, mostly optical ones, in HSE06, the dielectric-dependent hybrid, r²SCAN+rVV10, PBEsol and the LDA: 18 values are off by a mean 8%, 6%, 29%, 42% and 40%, or with signs −2.6%, 3.0%, −29%, −42% and −40% (mark 10%); 11 changes are off by 38%, 20%, 38%, 48% and 43% of their mean size (mark 50%); the sign is right in 10, 11, 10, 9 and 10 of 11 (mark 80%). That passes.", "A ferroelectric cell's permittivity is that of one frozen domain. So a dopant or strain that makes it more polar can lower it here, and yet raise it at room temperature, by bringing the Curie point nearer. No such permittivity has a check against measurements.", "A finer k-mesh moved a soft mode's force constant by up to 0.1 eV/Å² in rutile, anatase and SrTiO₃, which is about 3% of a permittivity of 100, and 30% of one of 1,000. Equivalent axes can differ by as much. Four cases were repeated whole on finer meshes, which moved their gaps by under 1%.", "In the first 63 repeats in Quantum ESPRESSO, with other potentials, PBEsol's 1/ε differed by a median 3%. Soft crystals differed more: KTaO₃'s permittivity was about 330 here and 2,500 there, and BaO's 109 and 75.", "The learned potential slightly favours polar forms. Of the first 135 cells that were searched again from another seed, two ended lower, by 1 and 4 meV per formula unit. "], "static_permittivity_normal_to_the_film": {"r²SCAN+rVV10": 18.4, "PBEsol": 19.3, "LDA": 18.0}, "static_permittivity_along_a_b_c": {"r²SCAN+rVV10": [89.3, 89.3, 18.4], "PBEsol": [118, 118, 19.3], "LDA": [83.4, 83.4, 18.0]}, "mean_static_permittivity": {"r²SCAN+rVV10": 65.7, "PBEsol": 85.0, "LDA": 61.6}, "optical_permittivity_along_a_b_c": {"PBEsol on the r²SCAN+rVV10 structure": [5.12, 5.12, 4.82], "PBEsol": [5.11, 5.11, 4.84], "LDA": [5.13, 5.13, 4.85]}, "normal to the film": {"static_permittivity's_numerical_range": {"r²SCAN+rVV10": [18.2, 18.5], "PBEsol": [19.1, 19.5], "LDA": [17.9, 18.2]}, "permittivity_between_fields_of_±1_MV_per_cm": {"r²SCAN+rVV10": 18.6, "PBEsol": 19.3, "LDA": 18.0}, "polarisation_gained_in_each_field_uC_per_cm2": {"r²SCAN+rVV10": [1.56, 1.56], "PBEsol": [1.62, 1.62], "LDA": [1.51, 1.51]}, "energy_stored_in_each_field_J_per_cm3": {"r²SCAN+rVV10": [0.79, 0.79], "PBEsol": [0.81, 0.81], "LDA": [0.75, 0.75]}}, "soft_mode_along_a_b_c_per_cm": {"r²SCAN+rVV10": [130, 130, 221], "PBEsol": [108, 108, 212], "LDA": [124, 124, 224]}, "its_share_of_the_ions'_permittivity": {"r²SCAN+rVV10": [0.86, 0.86, 0.29], "PBEsol": [0.88, 0.88, 0.32], "LDA": [0.8, 0.8, 0.31]}, "the_cell's_lowest_and_highest_optical_vibration_per_cm": {"PBEsol": [65, 799]}, "gap_eV": {"r²SCAN+rVV10": 2.4, "PBEsol": 1.97, "LDA": 1.96, "HSE06": 3.52, "dielectric-dependent hybrid": 3.79}, "dielectric-dependent_hybrid's_share_of_exact_exchange": 0.199, "space_group": {"r²SCAN+rVV10": "I4/mmm", "PBEsol": "I4/mmm", "LDA": "I4/mmm"}, "a_b_c_A": {"r²SCAN+rVV10": [3.895, 3.895, 12.515], "PBEsol": [3.891, 3.891, 12.457], "LDA": [3.854, 3.854, 12.338]}, "angles_deg": {"r²SCAN+rVV10": [90.0, 90.0, 90.0], "PBEsol": [90.0, 90.0, 90.0], "LDA": [90.0, 90.0, 90.0]}, "volume_per_formula_unit_A3": {"r²SCAN+rVV10": 94.95, "PBEsol": 94.32, "LDA": 91.61}, "mean_polar_shift_of_Ti_along_a_b_c_A": {"r²SCAN+rVV10": [0.0, 0.0, 0.0], "PBEsol": [0.0, 0.0, 0.0], "LDA": [0.0, 0.0, 0.0]}, "mean_angle_at_the_anions_that_join_octahedra_deg": {"r²SCAN+rVV10": 180.0, "PBEsol": 180.0, "LDA": 180.0}, "as_a_film": {"normal_along_a_b_c": [0.0, 0.0, 1.0], "mean_stress_in_the_plane_GPa": {"r²SCAN+rVV10": 1.4, "PBEsol": 1.3, "LDA": 1.5}, "energy_over_the_stress-free_cell_meV_per_formula_unit": {"r²SCAN+rVV10": 4.3, "PBEsol": 3.9, "LDA": 4.5}}, "what_explains_them_in_r²SCAN+rVV10": {"by_element": {"Sr": {"mean_bond_A": 2.664, "shortest_bond_A": 2.462, "coordination": 8.6, "largest_shift_A": 0.03, "mean_PBEsol_born_charge_along_a_b_c_e": [2.37, 2.37, 2.72]}, "Ti": {"mean_bond_A": 1.958, "shortest_bond_A": 1.948, "coordination": 6.0, "largest_shift_A": 0.0, "mean_PBEsol_born_charge_along_a_b_c_e": [6.97, 6.97, 5.2]}, "O": {"largest_shift_A": 0.04, "mean_PBEsol_born_charge_along_a_b_c_e": [-2.93, -2.93, -2.66]}}, "framework's_bonds": {"ideal": 24, "lost": 0, "new": 0}, "valence_edge": {"over_the_mean_potential_at_the_oxygen_cores_eV": 121.84, "elements'_shares": {"O": 0.98}}, "conduction_edge": {"over_the_mean_potential_at_the_oxygen_cores_eV": 124.24, "elements'_shares": {"Ti": 0.95}}}, "changes": {"from": "Ruddlesden–Popper Sr₂TiO₄, as a (001) film at 0% biaxial strain", "1000 over the static permittivity normal to the film": {"r²SCAN+rVV10": 1.4, "PBEsol": 1.4, "LDA": 1.4, "methods_agree_on_the_sign": "yes"}, "1000 over the mean static permittivity": {"r²SCAN+rVV10": -3.6, "PBEsol": -3.6, "LDA": -3.4, "methods_agree_on_the_sign": "yes"}, "the permittivity between fields of ±1 MV/cm normal to the film": {"r²SCAN+rVV10": -0.3, "PBEsol": -0.5, "LDA": -0.5, "methods_agree_on_the_sign": "too close to tell"}, "the gap, in eV": {"r²SCAN+rVV10": -0.03, "PBEsol": -0.03, "LDA": -0.03, "HSE06": -0.03, "dielectric-dependent hybrid": -0.03, "methods_agree_on_the_sign": "yes"}}, "r²SCAN+rVV10_structure": {"cell_A": [[3.895, 3.895, 0.0], [3.895, -3.895, 0.0], [0.0, 0.0, -12.515]], "fractional_positions": {"Sr": "0.0000 0.5000 0.1451; 0.0000 0.5000 0.8549; 0.5000 0.0000 0.1451; 0.5000 0.0000 0.8549; 0.0000 0.0000 0.6451; 0.0000 0.0000 0.3549; 0.5000 0.5000 0.6451; 0.5000 0.5000 0.3549", "Ti": "0.0000 0.5000 0.5000; 0.5000 0.0000 0.5000; 0.0000 0.0000 0.0000; 0.5000 0.5000 0.0000", "O": "0.0000 0.5000 0.6582; 0.0000 0.5000 0.3418; 0.2500 0.2500 0.5000; 0.0000 0.0000 0.1582; 0.0000 0.0000 0.8418; 0.5000 0.0000 0.6582; 0.5000 0.0000 0.3418; 0.2500 0.2500 0.0000; 0.2500 0.7500 0.5000; 0.2500 0.7500 0.0000; 0.7500 0.2500 0.5000; 0.7500 0.7500 0.5000; 0.5000 0.5000 0.1582; 0.5000 0.5000 0.8418; 0.7500 0.7500 0.0000; 0.7500 0.2500 0.0000"}}, "run_times": ["a search with the learned potential PET-MAD, 2 runs (28 atoms): 77 to 85 s each on 16 vCPUs (AMD EPYC).", "PBEsol relaxation in VASP, 4 runs (28 atoms): 202 to 281 s each on 16 vCPUs (AMD EPYC, Intel Xeon).", "PBEsol forces on displaced atoms in VASP, 2 runs (28 atoms): 1,040 to 1,182 s each on 16 vCPUs (AMD EPYC).", "r²SCAN+rVV10 relaxation in VASP, 2 runs (28 atoms): 786 to 1,289 s each on 16 vCPUs (AMD EPYC, Intel Xeon).", "PBEsol permittivity and Born charges by perturbation theory in VASP, 3 runs (28 atoms): 920 to 2,851 s each on 16 vCPUs (AMD EPYC, Intel Xeon).", "r²SCAN+rVV10 forces on displaced atoms in VASP, 4 runs (28 atoms): 652 to 951 s each on 16 vCPUs (AMD EPYC, Intel Xeon).", "r²SCAN+rVV10 relaxation under constant forces in VASP (28 atoms): 1,016 s on 16 vCPUs (AMD EPYC).", "r²SCAN+rVV10 levels on a fine mesh in VASP (28 atoms): 460 s on 16 vCPUs (AMD EPYC).", "PBEsol relaxation under constant forces in VASP (28 atoms): 192 s on 16 vCPUs (AMD EPYC).", "PBEsol levels on a fine mesh in VASP, 3 runs (28 atoms): 154 to 324 s each on 16 vCPUs (AMD EPYC, Intel Xeon).", "LDA relaxation in VASP, 2 runs (28 atoms): 342 to 384 s each on 16 vCPUs (AMD EPYC).", "LDA forces on displaced atoms in VASP, 2 runs (28 atoms): 329 to 396 s each on 16 vCPUs (AMD EPYC, Intel Xeon).", "LDA permittivity and Born charges by perturbation theory in VASP (28 atoms): 806 s on 16 vCPUs (AMD EPYC).", "LDA relaxation under constant forces in VASP (28 atoms): 159 s on 16 vCPUs (AMD EPYC).", "LDA levels on a fine mesh in VASP (28 atoms): 168 s on 16 vCPUs (Intel Xeon).", "HSE06 single point in VASP, 2 runs (28 atoms): 678 to 941 s each on 32 vCPUs (AMD EPYC, Intel Xeon).", "dielectric-dependent hybrid single point in VASP (28 atoms): 820 s on 32 vCPUs (AMD EPYC)."]}